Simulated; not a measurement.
{"formula": "PbIn2I2Cl2", "space_group": "C2/m", "property": "effective masses", "method": {"name": "r²SCAN+rVV10 without spin–orbit coupling or phonons, as the bare bands' conductivity masses, averaged over each edge's carriers at 300 K", "program": "The DFT code and BoltzTraP2 26.3.1", "known_error": "Without spin–orbit coupling, masses in compounds of Tl, Pb, Bi, Po or At can be far off, and in our tests on two lead chalcogenides were about four times the measured ones or more."}, "notes": ["A carrier's mass is the harmonic mean over directions.", "The distance to the next band is the least at one k-point, among the states within 0.1 eV of the edge.", "Spin–orbit coupling on its heavy atoms can change the masses markedly.", "Coordinates of k are in the reciprocal axes of the conventional cell.", "The remaining notes are on the crystal's structure and ground state.", "Without spin–orbit coupling, the gap in r²SCAN+rVV10 of a compound of Pb, Bi or Po can be far wider than the real one, as it is in PbTe and Bi₂Te₃.", "With spin–orbit coupling a gap in r²SCAN+rVV10 is usually too narrow, so it needn't be nearer the real one than the gap without."], "values": {"electron_mass_mₑ": 0.62, "electron_masses_by_direction_mₑ": {"along b": 0.34, "at 3° from [10−1]": 0.8, "at 24° from the normal to the ab plane": 1.5}, "electron_mass_within_layers_mₑ": 0.55, "electron_density_of_states_mass_mₑ": 1.1, "effective_density_of_conduction_states_at_300_K_per_cm3": 2.7e+19, "conduction_bottom_at": "near k = (0.06, 0, −0.09)", "distance_to_the_next_conduction_band_eV": 1.2, "hole_mass_mₑ": 0.56, "hole_masses_by_direction_mₑ": {"at 8° from the normal to the bc plane": 0.21, "along b": 2.7, "at 8° from c": 3.0}, "hole_mass_within_layers_mₑ": 0.47, "hole_density_of_states_mass_mₑ": 2.2, "effective_density_of_valence_states_at_300_K_per_cm3": 8.3e+19, "valence_top_at": "near k = (0.18, 0.05, 0.33)", "distance_to_the_next_valence_band_eV": 0.85}, "structure": {"cell": {"a": 15.828, "b": 4.358, "c": 7.55, "beta": 110.89}, "sites": [["Pb", "2a", 0, 0, 0], ["In", "4i", 0.1271, 0, 0.5761], ["I", "4i", 0.2139, 0, 0.2216], ["Cl", "4i", 0.4884, 0, 0.2442]], "relaxed_in": "r²SCAN+rVV10", "starting_structure": "a calculated one from the Alexandria database"}, "ground_state": {"method": "r²SCAN+rVV10", "program": "dft", "energy_above_hull_meV_per_atom": 72, "magnetic_order": "none"}, "run_times": {"this_property": ["r²SCAN+rVV10 single point with band energies, 2 runs (7 atoms, 48 k-points): 10 s (bands at 2 k-points) and 37 s (bands at 72 k-points) on 4 vCPUs (Intel Xeon).", "r²SCAN+rVV10 single point with band energies, 4 runs (7 atoms, 48 k-points): from 12 s (bands at 320 k-points) to 22 s (bands at 257 k-points) on 16 vCPUs (Intel Xeon), summing to 73 s.", "BoltzTraP2, band interpolation and Boltzmann transport (7 atoms, 2 bands, 574 irreducible k-points): 4 s on 4 vCPUs (Intel Xeon).", "Together these used 23 vCPU-minutes."]}}